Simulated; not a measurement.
{"formula": "Pd9Al2Te", "space_group": "P4/mmm", "property": "optical response and colour of a metal", "method": {"name": "r²SCAN", "program": "dft", "known_error": "In our tests on 21 metals, its reflectance near 633 nm missed the measured one by 4 percentage points in the median, but by 19 to 28 in copper, TiN and AuAl₂, and in an earlier test by 38 in VN."}, "notes": ["The spectrum is that of independent particles, without local fields or spin–orbit coupling. The free electrons' damping isn't calculated, but taken as 0.1 eV. The transitions between bands are smeared by 0.1 eV, and their lifetimes, which would smooth peaks and dips, are left out.", "A reflectance is a flat surface's at normal incidence, and the colour is that of its mirror reflection in daylight. They and ε are means over polarisations. The film is free-standing and has that mean ε, and the sunlight is AM1.5G. The sphere is far smaller than the wavelength, and a value for a range is a mean over photon energy.", "The lowest plasmon is taken as the first energy at which ε₁ rises through zero with an ε₂ under 2, or under 5 if that zero is sharp."], "values": {"unscreened_plasma_energy_of_free_electrons_eV": 2.94, "least_unscreened_plasma_energy_over_polarisations_eV": 2.67, "polarisation_of_plasmon_and_onset": "across c", "lowest_plasmon_eV": null, "interband_onset_eV": null, "reflectance_percent": {"450 nm": 61, "550 nm": 62, "633 nm": 63, "650 nm": 63}, "permittivity_at_633_nm": {"ε1": -4.8, "ε2": 31}, "interband_ε2": {"0.5 eV": 64, "0.75 eV": 50, "1 eV": 46, "1.25 eV": 37, "1.5 eV": 37, "2 eV": 29, "3 eV": 13, "5 eV": 5.3}, "plasmonic_quality_−ε1/ε2_at_633_nm": 0.16, "colour_CIELAB": {"L*": 83, "a*": 0, "b*": 1, "C*": 1}, "sunlight_absorbed_by_an_opaque_piece_percent": 37, "daylight_through_a_10_nm_film_percent": 17, "width_of_hyperbolic_range_eV": 0.0, "absorption_of_a_small_sphere_in_water_um2_per_um3": {"400 to 700 nm": 13, "700 to 1350 nm": 3.8}, "mean_interband_ε2_from_800_to_2500_nm": 45}, "structure": {"cell": {"a": 3.941, "c": 11.757}, "sites": [["Pd", "1a", 0, 0, 0], ["Pd", "2e", 0, 0.5, 0.5], ["Pd", "2g", 0, 0, 0.3381], ["Pd", "4i", 0, 0.5, 0.1784], ["Al", "2h", 0.5, 0.5, 0.3433], ["Te", "1c", 0.5, 0.5, 0]], "relaxed_in": "r²SCAN", "starting_structure": "a calculated one from the Alexandria database"}, "ground_state": {"method": "r²SCAN", "program": "dft", "energy_above_hull_meV_per_atom": 57, "magnetic_order": "none"}, "notes_on_the_results": {"notes": ["The free electrons' plasma energy is 2.94 eV (3.1 across c and 2.7 along c). The plasmon is given for light polarised across c, where the crystal conducts best. That polarisation's ε₁ first rises through zero at 0.62 eV, but with an ε₂ of 65 that is too damped to count as a plasmon. That polarisation has no plasmon up to 24 eV.", "For light polarised across c, the ε₂ of the transitions between bands is already over 1 at 0.3 eV, the lowest energy that is looked at, so no onset is given.", "The absorption of a small sphere of it in water has no strong, clear peak between 0.5 and 5 eV, but rises to 85 μm² per μm³ by 5 eV. The sphere's plasmon needs ε₁ near −3.5 and a small ε₂.", "From 0.90 eV to 1.29 eV, ε₁ is negative for one polarisation and positive for another, and that is the widest of several such stretches. But to count as hyperbolic it has to be larger in size than ε₂ in both, and no such range is 0.05 eV wide. Within that stretch it comes nearest at 1.08 eV, where ε is −4.2 + 42i across c and 19 + 49i along c."]}, "run_times": {"this_property": ["r²SCAN single point with independent-particle optics (12 atoms, 324 k-points, 162-point k-mesh for the optics, 194 bands, k·p interpolation between the k-points): 3.4 min on 4 vCPUs (Intel Xeon)."]}}